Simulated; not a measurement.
{"formula": "BaMg3GeN4", "space_group": "Cm", "property": "effective masses", "method": {"name": "r²SCAN without spin–orbit coupling or phonons, as the bare bands' conductivity masses, averaged over each edge's carriers at 300 K", "program": "The DFT code and BoltzTraP2 26.3.1", "known_error": "In our tests against HSE06 with spin–orbit coupling, r²SCAN's mean masses were 8% off for the electrons of 12 semiconductors and 13% off for the holes of nine, which were mostly too light."}, "notes": ["A carrier's mass is the harmonic mean over directions.", "The distance to the next band is the least at one k-point, among the states within 0.1 eV of the edge.", "The remaining notes are on the crystal's structure and ground state.", "The gap in r²SCAN is typically 20 to 30% too narrow, by our tests."], "values": {"electron_mass_mₑ": 0.44, "electron_masses_by_direction_mₑ": {"along b": 0.23, "at 9° from the normal to the bc plane": 0.6, "at 9° from c": 1.3}, "electron_density_of_states_mass_mₑ": 0.62, "effective_density_of_conduction_states_at_300_K_per_cm3": 1.2e+19, "conduction_bottom_at": "Γ", "distance_to_the_next_conduction_band_eV": 0.91, "hole_mass_mₑ": 2.1, "hole_masses_by_direction_mₑ": {"along b": 0.82, "at 4° from a": 5.1, "at 4° from the normal to the ab plane": 47}, "hole_density_of_states_mass_mₑ": 4.2, "effective_density_of_valence_states_at_300_K_per_cm3": 2.1e+20, "valence_top_at": "Γ", "distance_to_the_next_valence_band_eV": 0.05}, "structure": {"cell": {"a": 11.927, "b": 3.425, "c": 8.448, "beta": 134.58}, "sites": [["Ba", "2a", 0, 0, 0], ["Mg", "2a", 0.1858, 0, 0.5604], ["Mg", "2a", 0.3807, 0, 0.202], ["Mg", "2a", 0.6517, 0, 0.8329], ["Ge", "2a", 0.8116, 0, 0.4483], ["N", "2a", 0.259, 0, 0.8624], ["N", "2a", 0.4059, 0, 0.6244], ["N", "2a", 0.6205, 0, 0.3739], ["N", "2a", 0.7862, 0, 0.2087]], "relaxed_in": "r²SCAN", "starting_structure": "a calculated one, made by putting other elements into a structure from the Materials Project or the Crystallography Open Database and relaxing it with the learned potential PET-OMat"}, "ground_state": {"method": "r²SCAN", "program": "dft", "energy_above_hull_meV_per_atom": 17, "magnetic_order": "none"}, "run_times": {"this_property": ["r²SCAN single point with band energies (9 atoms, 81 k-points, bands at 134 k-points): 22 s on 4 vCPUs (AMD EPYC).", "r²SCAN single point with band energies, 4 runs (9 atoms, 81 k-points): from 8 s (bands at 255 k-points) to 11 s (bands at 320 k-points) on 16 vCPUs (AMD EPYC), summing to 38 s.", "BoltzTraP2, band interpolation and Boltzmann transport (9 atoms, 4 bands, 640 irreducible k-points): 12 s on 4 vCPUs (AMD EPYC).", "Together these used 12 vCPU-minutes."]}}